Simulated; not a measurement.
{"formula": "RbLaHgS3", "space_group": "Cmcm", "property": "relaxed structure and formation energy", "method": {"name": "r²SCAN+rVV10", "program": "dft"}, "notes": ["A learned potential took the relaxation's first steps, and DFT finished it. No distortion of lower symmetry was looked for, except any that an order of spins or orbitals brings, so the crystal may be unstable against one.", "The values with spin–orbit coupling rest on a further run, with no atom moved. All the others leave it out.", "The hull is built from a list of measured and predicted phases of these elements, in the same method. Most of those were relaxed by a learned potential and then loosely by DFT, which in a few left the potential's cell as it was.", "A label such as S1 counts that element's sites, in the structure's order.", "Our list of phases has no other structure of this formula, so none was compared.", "The gap in r²SCAN+rVV10 is typically 20 to 30% too narrow, by our tests."], "structure": {"cell": {"a": 4.292, "b": 14.435, "c": 11.075}, "sites": [["Rb", "4c", 0, 0.2603, 0.25], ["La", "4a", 0, 0, 0], ["Hg", "4c", 0, 0.5482, 0.25], ["S", "4c", 0, 0.9367, 0.25], ["S", "8f", 0, 0.3701, 0.5532]], "relaxed_in": "r²SCAN+rVV10", "before_relaxation": {"source": "a calculated one from the Alexandria database", "space_group": "Cmcm", "cell": {"a": 4.338, "b": 14.982, "c": 11.18}, "sites": [["Rb", "4c", 0, 0.2613, 0.25], ["La", "4a", 0, 0, 0], ["Hg", "4c", 0, 0.5462, 0.25], ["S", "4c", 0, 0.9379, 0.25], ["S", "8f", 0, 0.3756, 0.5523]]}}, "values": {"formation_energy_eV_per_atom": -1.532, "energy_above_hull_meV_per_atom": 16, "cohesive_energy_eV_per_atom": 4.04, "band_gap_eV": 2.16, "gap_is_direct": true, "least_direct_gap_eV": 2.16, "density_g_per_cm3": 5.05, "volume_Å3_per_atom": 28.59, "magnetic_order": "none", "formation_energy_with_spin_orbit_eV_per_atom": -1.541, "band_gap_with_spin_orbit_eV": 2.14, "least_direct_gap_with_spin_orbit_eV": 2.14, "dimensions_of_bonding": 3, "is_polar": false, "nearest_neighbours_Å": {"Hg–S": 2.48, "La–S": 2.91, "Rb–S": 3.33}, "neighbours": {"Rb": "8 S (2 at 3.33, 4 at 3.59 and 2 at 3.71 Å)", "La": "6 S (4 at 2.91 and 2 at 2.92 Å) [LaS₆ octahedron, angles 85 to 95°]", "Hg": "4 S (2 at 2.48 and 2 at 2.68 Å) [HgS₄ tetrahedron, angles 106 to 123°]", "S1": "2 Hg at 2.68 Å, 2 La at 2.92 Å and 2 Rb at 3.33 Å", "S2": "1 Hg at 2.48 Å, 2 La at 2.91 Å and 3 Rb (2 at 3.59 and 1 at 3.71 Å)"}, "shortest_distances_of_other_pairs_Å": {"La–Hg": 3.57, "Rb–Hg": 3.74}, "lowest_mixture_of_other_formulas": [{"formula": "Rb2Hg3S4", "space_group": "Ibam", "share_of_atoms": 0.5, "formation_energy_eV_per_atom": -0.713, "structure_is_by_analogy": true}, {"formula": "La2S3", "space_group": "Pnma", "share_of_atoms": 0.278, "formation_energy_eV_per_atom": -2.538, "structure_is_from": "the Materials Project"}, {"formula": "RbLaS2", "space_group": "R-3m", "share_of_atoms": 0.222, "formation_energy_eV_per_atom": -2.191, "structure_is_from": "the Materials Project"}], "energy_above_that_mixture_meV_per_atom": 16}, "notes_on_the_results": {"notes": ["Through its 6 S, La shares edges with 2 La and 4 Hg, and corners with 2 La (La–S–La 143°). Through its 4 S, Hg shares edges with 4 La, and corners with 2 Hg (Hg–S–Hg 106°). That count leaves out Rb.", "The formation energy is relative to bcc Rb, double hcp La, solid Hg and orthorhombic S₈.", "No moments survive from a start with parallel spins.", "The band gap is direct, at Γ."], "on_the_method": {"known_error": "On compounds with a large volume per atom in our tests, it missed measured formation enthalpies by 0.06 eV per atom and volumes by 1.7% on average. Its competing phases and elements may have used any of our builds. Put on one zero, their energies agreed within 0.13 meV per atom in nine of ten, but about one magnetic run in fifty ended in another state."}}, "run_times": {"relaxation_and_ground_state": ["The learned potential PET-MAD, first guess at the structure, which DFT may not use (12 atoms): 13 s on 4 vCPUs (Intel Xeon).", "r²SCAN+rVV10 single point, 3 runs (12 atoms): from 9 s (24 k-points) to 16 s (108 k-points) on 4 vCPUs (AMD EPYC), summing to 41 s.", "r²SCAN+rVV10 relaxation (12 atoms, 24 k-points, 7 steps): 24 s on 4 vCPUs (AMD EPYC).", "r²SCAN+rVV10 single point with band energies (12 atoms, 24 k-points, bands at 52 k-points): 6 s on 16 vCPUs (AMD EPYC).", "r²SCAN+rVV10 single point with band energies (12 atoms, 24 k-points, bands at 5 k-points): 11 s on 4 vCPUs (AMD EPYC).", "r²SCAN+rVV10+SOC single point with band energies (12 atoms, 24 k-points, bands at 9 k-points): 10 s on 16 vCPUs (Intel Xeon).", "Together these used 10 vCPU-minutes."]}}